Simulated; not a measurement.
{"material": "amorphous Hf₅₀Si₅₀ oxide", "family": "amorphous high-κ oxides", "design": {"base": "Hf", "second": "Si", "second_percent": 50, "third": null, "third_percent": 0, "fourth": null, "fourth_percent": 0, "nitrogen": 0}, "nominal_atomic_percent": {"Hf": 16.67, "O": 66.67, "Si": 16.67}, "method": "One cell of this glass, which learned potentials quenched from the melt and DFT then relaxed. One cell's values scatter about the glass's. Springs kept the hot anions from pairing. So fast a quench leaves more disorder than a real glass has, and the composition may really crystallise or unmix. VASP then calculated the cells in r²SCAN+rVV10 at one k-point, without spin. A cell counts as relaxed if no force is over 0.15 eV/Å. A learned potential proposes how the ions follow a strain or a field, and directions in which it slides are pinned. That can leave one cell's modulus a fifth too high. The moduli are Voigt's averages, an upper bound. Neighbours are counted within 1.32 times the cation's usual distance to its three nearest anions, and their means are over the cations. The mean bond length averages each kind of bond's median. The formation energy is from the elements' crystals and molecules, whose runs had their own cutoff and k-meshes, with no correction. The electrons' responses are plain r²SCAN's. The spectrum is of independent electrons on a finer mesh, with the empty bands raised by HSE06's shift. Tauc's line is fitted where α is 30,000 to 200,000 per cm, and no gap is given where it ends well below the cells' lowest transitions. The index is at 633 nm, from ε∞ in a finite field, with that spectrum's dispersion.", "check_against_measurements": {"summary": "Against measurements on dense films and bulk glasses of oxides and oxynitrides, this method's mean error, and its root-mean-square error in a change, were: density 1% low and 5% (45 cases); Young's modulus 18% low and 21% (29 cases); index 1% high and 3% (34 cases); dielectric constant κ 3% low and 37% (76 cases); Tauc gap 13% low and 23% (31 cases, and 1 with no value). Over amorphous materials of all sorts, they were 1% high and 2% for 50 bond lengths, and 1% high and 13% for 53 coordination numbers. No formation energy or thermal conductivity was compared.", "properties": {"density": {"bar": "met", "least_change_taken_as_resolved": "12%"}, "Young's modulus": {"bar": "missed, with an error in a change of 21% (23% among films), against a bar of 11% and 64% for predicting no change", "least_change_taken_as_resolved": "26%"}, "refractive index": {"bar": "missed, with an error in a change of 4.1% among films, against a bar of 3.5% and 19% for predicting no change", "least_change_taken_as_resolved": "7%"}, "dielectric constant κ": {"bar": "missed, with an error in a change of 37% (45% among films), against a bar of 15% and 90% for predicting no change", "least_change_taken_as_resolved": "57%"}, "Tauc gap": {"bar": "missed, with an error in a change of 23%, against a bar of 9% and 39% for predicting no change", "least_change_taken_as_resolved": "26%"}, "mean bond length": {"bar": "missed, with an error in a change of 2.7% among films, against a bar of 2% and 22% for predicting no change", "least_change_taken_as_resolved": "4%"}, "mean coordination number": {"bar": "missed, with an error in a change of 13% (15% among films), against a bar of 10% and 69% for predicting no change", "least_change_taken_as_resolved": "17%"}}}, "atoms_in_the_cell": {"Hf": 17, "O": 68, "Si": 17}, "density_g_per_cm3": 5.718, "youngs_modulus_gpa": 112.237, "mean_coordination": 5.088, "mean_bond_length_angstrom": 1.916, "formation_energy_ev_per_atom": -3.275, "bulk_modulus_gpa": 79.265, "shear_modulus_gpa": 44.397, "failures": [], "structure_from_the_learned_potential": {"cubic_cell_side_angstrom": 11.037, "positions_angstrom": {"Hf": [[2.375, 1.649, 9.244], [0.956, 8.839, 9.138], [6.348, 9.376, 6.297], [9.36, 8.168, 0.228], [10.699, 0.34, 1.85], [7.988, 2.498, 3.274], [1.509, 6.153, 6.952], [4.373, 6.734, 6.659], [5.314, 10.819, 3.076], [1.045, 6.895, 1.444], [9.427, 3.204, 0.267], [7.889, 5.918, 1.94], [3.056, 9.623, 5.672], [6.023, 3.009, 9.617], [2.593, 1.514, 4.335], [8.249, 1.222, 6.817], [4.887, 1.522, 6.657]], "O": [[7.459, 7.672, 6.239], [8.48, 2.043, 5.063], [3.883, 1.281, 2.492], [1.488, 10.076, 7.262], [4.459, 4.738, 3.508], [10.964, 4.374, 6.937], [1.825, 5.621, 0.165], [4.299, 10.384, 7.322], [6.979, 4.262, 3.627], [5.173, 10.086, 9.801], [1.82, 3.324, 10.041], [3.258, 9.544, 3.549], [9.694, 8.929, 9.24], [6.126, 5.593, 1.168], [8.938, 2.933, 7.612], [10.139, 10.588, 3.586], [0.516, 7.232, 8.155], [7.572, 9.489, 10.433], [2.528, 8.239, 1.345], [10.202, 4.142, 9.646], [0.752, 8.531, 3.096], [9.776, 9.939, 0.925], [3.098, 5.534, 5.434], [8.762, 5.372, 5.578], [7.996, 6.469, 10.84], [2.599, 7.805, 6.37], [2.073, 3.633, 3.913], [0.313, 6.155, 5.278], [6.535, 2.011, 7.883], [3.252, 5.824, 7.923], [10.662, 1.568, 10.979], [10.123, 0.324, 6.609], [1.476, 11.013, 5.028], [8.7, 4.165, 1.834], [0.753, 1.788, 3.208], [2.036, 5.938, 2.931], [6.596, 1.188, 2.925], [6.523, 0.329, 5.964], [3.038, 3.402, 1.285], [7.747, 8.154, 1.785], [4.233, 0.305, 4.886], [2.895, 2.019, 6.189], [10.47, 3.972, 4.112], [1.552, 10.709, 1.861], [6.793, 9.5, 4.043], [5.334, 2.994, 5.362], [4.783, 8.463, 5.43], [9.973, 6.702, 1.569], [6.012, 5.544, 5.664], [5.273, 8.169, 7.924], [5.663, 7.671, 10.653], [0.2, 2.061, 8.45], [2.936, 8.854, 9.184], [9.229, 8.206, 3.938], [7.643, 10.079, 7.769], [7.785, 2.765, 10.435], [4.155, 2.142, 8.582], [9.331, 1.841, 1.968], [0.506, 3.832, 1.528], [0.866, 10.95, 9.532], [5.591, 9.868, 1.337], [0.346, 8.026, 10.875], [2.996, 1.095, 10.979], [9.136, 0.437, 9.168], [7.262, 6.82, 3.807], [10.965, 9.067, 5.566], [5.966, 5.046, 9.613], [5.229, 2.343, 0.28]], "Si": [[1.84, 4.069, 0.431], [3.839, 1.997, 1.002], [10.331, 4.961, 5.435], [8.472, 9.957, 9.12], [10.649, 0.907, 9.511], [2.924, 5.085, 3.906], [0.605, 3.38, 3.127], [0.353, 10.512, 6.185], [7.481, 6.337, 5.39], [5.642, 4.298, 4.515], [6.356, 6.184, 10.709], [2.12, 9.332, 2.418], [4.35, 9.328, 8.644], [10.301, 3.463, 8.195], [7.74, 8.394, 3.368], [10.546, 9.106, 4.016], [5.982, 9.246, 10.943]]}}, "structure_relaxed_by_dft": {"cubic_cell_side_angstrom": 11.013, "positions_angstrom": {"Hf": [[2.369, 1.646, 9.194], [0.952, 8.817, 9.118], [6.345, 9.358, 6.28], [9.332, 8.136, 0.215], [10.677, 0.34, 1.84], [7.981, 2.505, 3.261], [1.513, 6.128, 6.945], [4.372, 6.717, 6.672], [5.299, 10.804, 3.1], [1.039, 6.876, 1.427], [9.417, 3.202, 0.272], [7.857, 5.895, 1.946], [3.043, 9.594, 5.666], [6.005, 3.003, 9.59], [2.576, 1.511, 4.336], [8.22, 1.222, 6.802], [4.867, 1.513, 6.656]], "O": [[7.444, 7.648, 6.246], [8.474, 2.038, 5.048], [3.873, 1.27, 2.491], [1.483, 10.04, 7.249], [4.451, 4.739, 3.485], [10.949, 4.363, 6.914], [1.832, 5.615, 0.146], [4.278, 10.37, 7.319], [6.966, 4.262, 3.619], [5.17, 10.086, 9.793], [1.832, 3.32, 9.995], [3.248, 9.52, 3.547], [9.68, 8.918, 9.208], [6.104, 5.56, 1.151], [8.913, 2.934, 7.59], [10.119, 10.565, 3.581], [0.507, 7.203, 8.142], [7.56, 9.463, 10.412], [2.541, 8.209, 1.332], [10.192, 4.142, 9.625], [0.754, 8.508, 3.076], [9.755, 9.908, 0.927], [3.1, 5.542, 5.42], [8.745, 5.357, 5.563], [7.974, 6.449, 10.811], [2.602, 7.786, 6.395], [2.077, 3.625, 3.912], [0.321, 6.157, 5.259], [6.523, 2.005, 7.859], [3.249, 5.782, 7.92], [10.665, 1.575, 10.954], [10.089, 0.307, 6.624], [1.461, 10.985, 5.018], [8.703, 4.157, 1.848], [0.752, 1.787, 3.188], [2.015, 5.918, 2.92], [6.576, 1.206, 2.941], [6.496, 0.334, 5.936], [3.024, 3.382, 1.282], [7.718, 8.133, 1.772], [4.209, 0.304, 4.891], [2.853, 1.991, 6.214], [10.456, 3.969, 4.097], [1.556, 10.687, 1.84], [6.783, 9.482, 4.044], [5.287, 2.986, 5.341], [4.773, 8.446, 5.427], [9.944, 6.676, 1.564], [5.994, 5.525, 5.655], [5.271, 8.161, 7.916], [5.648, 7.664, 10.638], [0.203, 2.061, 8.421], [2.934, 8.827, 9.175], [9.208, 8.175, 3.917], [7.626, 10.074, 7.751], [7.774, 2.774, 10.403], [4.164, 2.152, 8.573], [9.3, 1.826, 1.944], [0.507, 3.831, 1.51], [0.866, 10.921, 9.502], [5.588, 9.858, 1.359], [0.344, 8.009, 10.851], [2.984, 1.088, 10.934], [9.11, 0.451, 9.169], [7.234, 6.81, 3.806], [10.945, 9.033, 5.554], [5.946, 5.042, 9.559], [5.225, 2.334, 0.283]], "Si": [[1.845, 4.062, 0.411], [3.829, 1.979, 0.995], [10.317, 4.958, 5.418], [8.453, 9.946, 9.104], [10.632, 0.91, 9.488], [2.92, 5.083, 3.896], [0.614, 3.381, 3.112], [0.344, 10.485, 6.175], [7.463, 6.318, 5.387], [5.621, 4.291, 4.503], [6.331, 6.169, 10.67], [2.126, 9.308, 2.398], [4.345, 9.316, 8.641], [10.276, 3.463, 8.174], [7.719, 8.376, 3.353], [10.525, 9.076, 4.001], [5.971, 9.236, 10.939]]}}, "run_times": ["melt and quench on the learned potential PET-MAD-S 1.6 (with VASP's single points, to correct its pressure), 6 runs (102 atoms): 4,829 to 7,569 s each on 4 vCPUs (AMD EPYC, Intel Xeon).", "r²SCAN+rVV10 relaxation in VASP, 6 runs (102 atoms): 262 to 833 s each on 16 vCPUs (AMD EPYC, Intel Xeon).", "r²SCAN response to a field in VASP, 4 runs (102 atoms): 853 to 3,850 s each on 16 vCPUs (AMD EPYC, Intel Xeon).", "r²SCAN+rVV10 force constants in VASP, 4 runs (102 atoms): 525 to 1,025 s each on 16 vCPUs (AMD EPYC).", "r²SCAN+rVV10 elastic constants in VASP, 6 runs (102 atoms): 899 to 1,337 s each on 16 vCPUs (AMD EPYC, Intel Xeon).", "HSE06 levels in VASP, 4 runs (102 atoms): 118 to 274 s each on 16 vCPUs (AMD EPYC, Intel Xeon).", "r²SCAN optical spectrum in VASP, 4 runs (102 atoms): 418 to 802 s each on 16 vCPUs (AMD EPYC, Intel Xeon)."]}